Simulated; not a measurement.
{"subject": "Segregation of Mg in place of Mo to the (112)[1-10] symmetric tilt boundary of MoSi2 (C11b)", "series": ["Guests in place of Mo at the (112)[1-10] symmetric tilt boundary of MoSi2 (C11b), in which the guest changes", "Mg in place of Mo at the grain boundaries of MoSi2 (C11b), in which the boundary changes"], "method": "Plane-wave PAW r²SCAN, at a cutoff of 450 eV, with no spin–orbit coupling, zero-point energy or entropy. The periodic cell has 168 sites and one guest for every 0.82 nm² of the boundary, 9.1 Å from its images. Its size is fixed, and its second boundary, whose atoms are held, is 14.1 Å away. The learned potential PET-MAD proposed forms at the boundary from 24 starts. r²SCAN relaxed 2 of those forms, mostly the likeliest to be lowest. The perfect crystal, in a cell of 81 sites, was searched likewise. Throughout, the perfect crystal included, the guest replaces one Mo atom. It may prefer another sort of site, which isn't compared here. A guest beside a vacancy wasn't tried, and a large one may lie lower there. Relaxations ran to 0.015 eV/Å, looser than the program's default, on 5 k-points with a Gaussian smearing of 0.25 eV. Each energy is a single point on 24 k-points, at a smearing of 0.15 eV, with a search for lower electronic states, extrapolated to no smearing. In those the program solves a few k-points and interpolates to the rest, which isn't its default, and the search's trials take a coarser mesh. The other cells' meshes are about as dense. The other methods are such single points on r²SCAN's lowest structures, scaled to their own volume of MoSi2: PBEsol (300 eV, lengths × 0.9978) and RPBE (300 eV, lengths × 1.0101). Neighbours are an element's atoms up to 1.25 times as far as its nearest. A Bader charge is left out where the program warned that the basins are ill-defined. A segregation energy is a form's energy less that of the guest's lowest form in the perfect crystal, so a negative one means that the boundary binds it. The perfect crystal's lowest form was also relaxed in r²SCAN in a cell of 432 sites. That changes its lowest energy by -0.23 eV in r²SCAN, -0.18 eV in PBEsol and -0.18 eV in RPBE, and the segregation energies count from there. Whether the guest would dissolve or precipitate isn't tested.", "known_errors": "In our tests on 6 cases in conducting compounds, twice the area moved the lowest segregation energy by 0.03 eV on average (3% of the mean size, and at most 0.05 eV), and the change in the work of separation by 0.02 eV on average (2% of the mean size, and at most 0.03 eV). Harder searches on other potentials found a form over 0.05 eV lower, in the bulk or at the boundary, in 1 of 20 random cases, and on the faces in 1 of 20. The wider cells were of NiAl, RuAl and TiN, the searches were in those, ZrN and TaN, and neither had a silicide or an antisite. In MoSi2 and WSi2 a defect's energy can converge slowly with the cell's size. So a weak binding's sign may differ at a lower coverage. ", "lab_check": "Too few measurements could be compared to pass or fail our segregation energies in conducting compounds. Against the only one, a loosely measured free energy in NiAl, r²SCAN bound the guest too strongly, by 438% of the measured size.", "clean_boundary": {"method": "r²SCAN", "crystal": "C11b", "disorientation_deg": 60.05, "energy_J_m2": 1.623, "excess_volume_A": 0.39, "work_of_separation_J_m2": 3.45, "roomiest_hole_radius_A": 2.3, "roomiest_hole_radius_in_the_bulk_A": 1.73, "repeat_in_coincidence_cells": 1, "found_by": "A search of 1,605 trials on interatomic potentials, ranked by the learned PET-MAD, varied the grains' slide, the boundary's number of atoms and its repeat, at the crystal's composition. r²SCAN relaxed the lowest candidates, and this is the lowest of those that ended soundly, or the simplest that ties with it."}, "in_the_perfect_crystal": [{"form": "in place of Mo", "r²SCAN": {"site_without_the_guest": {"neighbours": "10 Si at a mean 2.60 Å and 4 Mo at a mean 3.20 Å", "Voronoi_volume_A3": 13.3}, "guest_to_neighbours_A": {"Si": [2.66, 2.66, 2.68, 2.68, 2.68, 2.68, 2.68, 2.68, 2.68, 2.68], "Mo": [3.21, 3.21, 3.21, 3.21]}, "guest_Voronoi_volume_A3": 14.3, "largest_move_of_the_host_A": 0.08, "guest_Bader_charge_e": 1.63}}], "at_the_boundary": [{"form": "in place of Mo, on the plane (the roomiest site)", "such_places_per_nm2": 4.89, "r²SCAN": {"site_without_the_guest": {"neighbours": "10 Si at a mean 2.69 Å and 4 Mo at a mean 3.37 Å", "Voronoi_volume_A3": 15.6}, "guest_to_neighbours_A": {"Si": [2.65, 2.65, 2.8, 2.8, 2.8, 2.8, 2.8, 2.8, 2.82, 2.82], "Mo": [3.39, 3.39, 3.39, 3.39]}, "guest_Voronoi_volume_A3": 17.0, "largest_move_of_the_host_A": 0.17, "segregation_energy_eV": -1.19}}, {"form": "in place of Mo, 2.2 Å from the plane (the tightest site)", "such_places_per_nm2": 9.78, "r²SCAN": {"site_without_the_guest": {"neighbours": "9 Si at a mean 2.59 Å and 4 Mo at a mean 3.27 Å", "Voronoi_volume_A3": 14.5}, "guest_to_neighbours_A": {"Si": [2.53, 2.55, 2.67, 2.67, 2.68, 2.71, 2.71, 2.76, 2.8], "Mo": [3.2, 3.2, 3.32, 3.32]}, "guest_Voronoi_volume_A3": 15.9, "largest_move_of_the_host_A": 0.11, "guest_Bader_charge_e": 1.62, "segregation_energy_eV": -0.32}}], "lowest_form": {"segregation_energy_eV": {"r²SCAN": -1.19, "PBEsol": -1.14, "RPBE": -1.13}, "agreement": "The methods agree on the sign. In r²SCAN, PBEsol and RPBE the boundary binds the guest. They span 0.06 eV, or 5% of the largest."}, "cohesion": {"method": "The cell is parted at the weakest cut that was found for the clean boundary (others may be as weak) by 13 Å of vacuum, with a dipole correction, and relaxed. The change in the work of separation is the guest's energy on the faces less that in its lowest form at the boundary (Rice and Wang's measure), so a positive one strengthens it and a negative one embrittles it. This is ideal brittle parting, with no plasticity, and it matters only as far as the guest gathers there. r²SCAN relaxed 2 of the potential's forms on the faces.", "lab_check": "Too few measurements could be compared to pass or fail our changes to cohesion in conducting compounds. r²SCAN had the right sign for 0 of 2 guests that mechanical tests find to strengthen NiAl's boundaries, or for 2 of 2 with the guest left where the cut finds it. No other compound was checked.", "with_the_guest_in_its_lowest_form_on_or_just_under_either_face": {"form": "in place of Mo, in the outermost plane of a face that ends in Si", "r²SCAN": {"site_without_the_guest": {"neighbours": "7 Si at a mean 2.55 Å and 2 Mo at a mean 3.15 Å"}, "guest_off_that_site_A": 1.03, "guest_to_neighbours_A": {"Si": [2.62, 2.62, 2.72, 2.82, 2.82]}, "largest_move_of_the_host_A": 0.16, "guest_Bader_charge_e": 1.52, "change_in_work_function_eV": -0.27, "segregation_energy_eV": -2.95}, "change_in_work_of_separation_eV_per_guest": {"r²SCAN": -1.76, "PBEsol": -1.79, "RPBE": -1.56}, "at_this_coverage": {"r²SCAN": {"J_m2": -0.34, "percent_of_the_clean_work": -10.0}}, "agreement": "The methods agree on the sign. In r²SCAN, PBEsol and RPBE it lowers the work of separation of the boundary. They span 0.23 eV, or 13% of the largest."}, "with_the_guest_left_where_that_cut_finds_it": "the same form"}, "structure": {"about": "The lowest form at the boundary, relaxed in r²SCAN, in Å, from the guest outwards. The boundary is normal to z.", "cell": [[9.056, 0.0, 0.0], [4.528, 9.035, 0.0], [0.0, 0.0, 28.2]], "atoms": "Mg 0.00 0.00 0.00; Si 0.00 -2.19 -1.49; Si 0.00 -2.19 1.49; Si 0.00 2.40 -1.43; Si 0.00 2.40 1.43; Si -2.31 1.12 -1.12; Si -2.31 1.12 1.12; Si 2.31 1.12 1.12; Si 2.31 1.12 -1.12; Si 0.00 0.05 -2.81; Si 0.00 0.05 2.81; Mo -2.27 -1.09 -2.26; Mo -2.27 -1.09 2.26; Mo 2.27 -1.09 -2.26; Mo 2.27 -1.09 2.26; Si -2.25 -3.40 1.13; Si -2.25 -3.40 -1.13; Si 2.26 -3.40 1.13; Si 2.26 -3.40 -1.13; Si -2.27 1.17 -3.57; Si -2.27 1.17 3.57; Si 2.27 1.17 -3.57; Si 2.27 1.17 3.57; Mo 0.00 -4.44 0.00; Mo 4.53 0.06 0.00; Mo -2.27 3.43 -2.23; Mo -2.27 3.43 2.23; Mo 2.27 3.43 -2.23; Mo 2.27 3.43 2.23; Mo 0.00 -2.22 -4.13; Mo 0.00 -2.22 4.13; Mo 0.00 2.31 -4.13; Mo 0.00 2.31 4.13; Si -4.53 -2.14 -1.35; Si -4.53 -2.14 1.35; Si 0.00 -4.48 -2.77; Si 0.00 -4.48 2.77; Si 4.53 2.38 -1.36; Si 4.53 2.38 1.36; Si 4.53 0.06 -2.75; Si 4.53 0.06 2.75; Si -2.26 -1.09 -4.77; Si -2.26 -1.09 4.77; Si -2.27 -3.35 -3.57; Si -2.27 -3.35 3.57; Si 2.27 -1.09 -4.77; Si 2.27 -1.09 4.77; Si 2.27 -3.35 -3.57; Si 2.27 -3.35 3.57; Si 0.00 0.06 5.44; Si 0.00 0.06 -5.44; Si -2.26 3.43 -4.77; Si -2.26 3.43 4.77; Si 2.27 3.43 -4.77; Si 2.27 3.43 4.77; Mo -4.53 -4.44 0.00; Mo -4.53 -2.21 -4.11; Mo -4.53 -2.21 4.11; Mo 4.53 2.31 -4.12; Mo 4.53 2.31 4.12; Mo -2.26 1.18 -6.11; Mo -2.26 1.18 6.11; Mo 2.26 1.18 -6.11; Mo 2.26 1.18 6.11; Si -4.53 -4.46 -2.75; Si -4.53 -4.46 2.75; Si 0.00 -4.46 -5.43; Si 0.00 -4.46 5.43; Si 4.53 0.06 -5.43; Si 4.53 0.06 5.43; Si 0.00 -2.22 -6.73; Si 0.00 -2.22 6.73; Si 0.00 2.30 6.73; Si 0.00 2.30 -6.73; Mo -2.26 -3.34 -6.11; Mo -2.26 -3.34 6.11; Mo 2.27 -3.34 -6.11; Mo 2.27 -3.34 6.11; Si -2.26 -1.07 -7.41; Si -2.26 -1.07 7.41; Si 2.27 -1.07 -7.41; Si 2.27 -1.07 7.41; Mo 0.00 0.05 8.03; Mo 0.00 0.05 -8.03; Si -4.53 -4.45 -5.43; Si -4.53 -4.45 5.43; Si -4.53 -2.22 -6.72; Si -4.53 -2.22 6.72; Si 4.53 2.30 -6.72; Si 4.53 2.30 6.72; Si -2.26 3.45 7.41; Si -2.26 3.45 -7.41; Si 2.27 3.45 -7.41; Si 2.27 3.45 7.41; Si -2.26 1.17 8.70; Si -2.26 1.17 -8.70; Si 2.27 1.17 -8.70; Si 2.27 1.17 8.70; Mo 0.00 -4.47 8.03; Mo 0.00 -4.47 -8.03; Mo 4.53 0.05 8.03; Mo 4.53 0.05 -8.03; Si -2.26 -3.35 8.70; Si -2.26 -3.35 -8.70; Si 2.27 -3.35 -8.70; Si 2.27 -3.35 8.70; Si 0.00 -2.20 9.37; Si 0.00 -2.20 -9.37; Si 0.00 2.32 9.37; Si 0.00 2.32 -9.37; Mo -4.53 -4.47 -8.03; Mo -4.53 -4.47 8.03; Mo -2.26 -1.08 10.02; Mo -2.26 -1.08 -10.02; Mo 2.27 -1.08 -10.02; Mo 2.27 -1.08 10.02; Si 0.00 0.06 10.55; Si 0.00 0.06 -10.55; Si -4.53 -2.20 9.37; Si -4.53 -2.20 -9.37; Si 4.53 2.32 9.37; Si 4.53 2.32 -9.37; Mo -2.26 3.44 10.02; Mo -2.26 3.44 -10.02; Mo 2.27 3.44 -10.02; Mo 2.27 3.44 10.02; Si 0.00 -4.46 -10.55; Si 0.00 -4.46 10.55; Si 4.53 0.06 -10.55; Si 4.53 0.06 10.55; Si -2.26 1.17 11.36; Si -2.26 1.17 -11.36; Si 2.27 1.17 11.36; Si 2.27 1.17 -11.36; Si -2.26 -3.34 11.36; Si -2.26 -3.34 -11.36; Si 2.27 -3.34 11.36; Si 2.27 -3.34 -11.36; Mo 0.00 -2.21 -11.91; Mo 0.00 -2.21 11.91; Mo 0.00 2.31 11.91; Mo 0.00 2.31 -11.91; Si -4.53 -4.46 -10.55; Si -4.53 -4.46 10.55; Mo -4.53 -2.21 11.91; Mo -4.53 -2.21 -11.91; Mo 4.53 2.31 -11.91; Mo 4.53 2.31 11.91; Si 0.00 0.11 -12.97; Si 0.00 0.11 12.97; Si -2.26 -1.17 -12.76; Si -2.26 -1.17 12.76; Si 2.27 -1.17 -12.76; Si 2.27 -1.17 12.76; Si -2.26 3.35 -12.76; Si -2.26 3.35 12.76; Si 2.27 3.35 -12.76; Si 2.27 3.35 12.76; Si 0.00 -4.40 -12.97; Si 0.00 -4.40 12.97; Si 4.53 0.11 -12.97; Si 4.53 0.11 12.97; Mo -2.26 1.13 -14.10; Mo 2.27 1.13 -14.10; Si -4.53 -4.40 -12.97; Si -4.53 -4.40 12.97; Mo -2.26 -3.38 -14.10; Mo 2.27 -3.38 -14.10"}, "run_times": ["relaxations with the learned potential PET-MAD, which propose the guest's sites, 3 runs (81 to 168 atoms): 32 to 142 s each on 16 vCPUs (AMD EPYC, Intel Xeon).", "r²SCAN relaxation, 11 runs (81 to 168 atoms): 65 to 1,156 s each on 8 vCPUs (AMD EPYC).", "r²SCAN single point, with a search for lower electronic states, in the DFT code, 4 runs (81 atoms): 231 to 321 s each on 8 vCPUs (AMD EPYC).", "PBEsol stresses of the perfect crystal, for its lattice, in the DFT code (3 atoms): 20 s on 16 vCPUs (AMD EPYC).", "PBEsol single point, with a search for lower electronic states, in the DFT code, 4 runs (81 atoms): 78 to 151 s each on 8 vCPUs (AMD EPYC).", "RPBE stresses of the perfect crystal, for its lattice, in the DFT code (3 atoms): 19 s on 16 vCPUs (AMD EPYC).", "RPBE single point, with a search for lower electronic states, in the DFT code, 4 runs (81 atoms): 81 to 148 s each on 8 vCPUs (AMD EPYC).", "r²SCAN single point, with a search for lower electronic states, in the DFT code, 4 runs (168 atoms): 45 to 60 s each on one H200.", "PBEsol single point, with a search for lower electronic states, in the DFT code, 4 runs (168 atoms): 29 to 33 s each on one H200.", "RPBE single point, with a search for lower electronic states, in the DFT code, 3 runs (168 atoms): 21 to 24 s each on one H200.", "RPBE single point, with a search for lower electronic states, in the DFT code, 3 runs (168 to 432 atoms): 23 to 32 s each on one H100.", "r²SCAN single point, with a search for lower electronic states, in the DFT code, 3 runs (168 to 432 atoms): 58 to 104 s each on one H100.", "rev-vdW-DF2 stresses of the perfect crystal, for its lattice, in the DFT code (3 atoms): 36 s on 16 vCPUs (Intel Xeon).", "rev-vdW-DF2 single point, with a search for lower electronic states, in the DFT code, 2 runs (81 atoms): 101 to 112 s each on 8 vCPUs (AMD EPYC).", "r²SCAN relaxation (432 atoms): 16 s on one H100.", "PBEsol single point, with a search for lower electronic states, in the DFT code, 2 runs (432 atoms): 30 to 35 s each on one H100.", "rev-vdW-DF2 single point, with a search for lower electronic states, in the DFT code, 2 runs (432 atoms): 31 to 34 s each on one H100."]}